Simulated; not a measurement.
{"fragment": "cyclo[C(CH2CH3)CH2CH2CH2CH]", "formula": "C7H12", "face": "Ru(0001)", "about": "Part of a network of reactions for the thermal atomic layer deposition of Ru on itself. The slab was cut from the crystal at rev-vdW-DF2's lattice (a = 2.711, c = 4.276 Å), and is 6.4 Å thick, with its lowest 50% of atoms held. In rev-vdW-DF2's tests of this slab with Cl, CO and an adatom, a finer k-mesh than the energies' moved an energy of adsorption by up to 0.01 eV (0.5%), a wider cell (where the site was the same) by 0.01 eV (0.6%), and more held layers by 0.07 eV (3.3%), where the percentages are of those energies' mean size.", "method": "Plane-wave PAW DFT. rev-vdW-DF2 made the structures and vibrations, from starts that learned potentials proposed, and r²SCAN+rVV10, optB88-vdW and RPBE are single points on those structures. optB88-vdW is close kin to rev-vdW-DF2, so their agreement shows little, and RPBE has no dispersion, so it binds large fragments too weakly. A star marks what is adsorbed. Each fragment is alone in its cell on a clean face, where a film that grows is crowded and rough. Energies are electronic, with no zero-point energy unless they say so. The slab is Ru64, with its lowest 32 atoms held, in a cell of 1.02 nm² by 25 Å, with a dipole correction. Its k-mesh is 2×2 shifted for structures and 3×3 shifted for energies, which are extrapolated from a Gaussian smearing of 0.2 eV. Each energy had a search for lower electronic states. rev-vdW-DF2's also tested for a magnet, and the other methods have spin only where it found one. Free molecules and solids were relaxed in rev-vdW-DF2 too, in cells and meshes of their own, and each method has one cutoff for them and the slab. Atoms count as bonded within 1.22 times the sum of their covalent radii plus 0.1 Å, and hollows of different stacking aren't told apart. Wavenumbers are with the slab held still, so by the reduced mass the stretch of a bond to one of its atoms is too low, by up to about half where that atom is much the lighter.", "search": "The learned potential PET-MAD relaxed 64 starts, which were made by docking it at random sites. It then tried 32 changes to the lowest. Another learned potential relaxed 96 more starts. DFT relaxed 5 of the proposed structures.", "known_errors": ["Against 9 binding energies of H, O and small molecules on Ru, Rh and Ir, derived from measurements, the mean absolute error was 0.33 eV (29% of the mean size) in rev-vdW-DF2, 0.49 (43%) in r²SCAN+rVV10, 0.33 (29%) in optB88-vdW and 0.29 (25%) in RPBE. In rev-vdW-DF2, all of them were too strong. RPBE's error is mostly that of NH₃ and two alkanes, which it binds too weakly or not at all. In rev-vdW-DF2, 7 differences between them of over 0.2 eV (0.61 on average) were 25% off, and 100% had the right sign. So rev-vdW-DF2 missed our pass mark (0.2 eV and 25%, with differences under 50% off and 85% right in sign). Trends between faces are barely tested. No measured case had a halogen, a precursor or a large ligand, or was on Mo or a compound.", "A random 75 early fragments were searched again, about three times as hard and from another seed. In rev-vdW-DF2 that found a state over 0.1 eV lower (3% of a mean formation energy) in 6 of them, by at most 0.8 eV. The larger ones among them had had about 50 to 65 starts on PET-MAD, where later ones have 112."], "adsorption_energy_eV": {"reaction": "cyclo[C(CH2CH3)CH2CH2CH2CH](g) → cyclo[C(CH2CH3)CH2CH2CH2CH]*", "rev-vdW-DF2": -1.59, "r²SCAN+rVV10": -1.96, "optB88-vdW": -1.48, "RPBE": 0.24, "range": "2.20 eV, 167% of their mean size (0.48 eV without RPBE)", "signs": "differ, but only by RPBE's"}, "formation_energy_eV": {"reaction": "7 CH4(g) → cyclo[C(CH2CH3)CH2CH2CH2CH]* + 8 H2(g)", "rev-vdW-DF2": 4.29, "r²SCAN+rVV10": 4.7, "optB88-vdW": 4.39, "RPBE": 7.03, "range": "2.74 eV, 54% of their mean size (0.41 eV without RPBE)", "signs": "agree"}, "desorption": {"about": "Whole, by detailed balance with an ideal gas, assuming that every collision sticks with no barrier, on 15 sites a nm². It may react sooner. The adsorbate's atoms vibrate harmonically on a rigid slab, with imaginary modes and those under 50 cm⁻¹ raised to that, which understates the entropy of what is loosely bound.", "°C": [200, 300, 400], "rev-vdW-DF2_zero_point_change_on_adsorbing_eV": -0.09, "free_energy_of_adsorption_at_10_Pa_eV": {"rev-vdW-DF2": [-0.29, -0.01, 0.28], "r²SCAN+rVV10": [-0.65, -0.37, -0.09], "optB88-vdW": [-0.18, 0.1, 0.39]}, "log10_rate_constant_per_s": {"rev-vdW-DF2": [0.8, 3.8, 5.9], "r²SCAN+rVV10": [-3.1, 0.6, 3.2], "optB88-vdW": [2.0, 4.8, 6.7], "range": [5.1, 4.2, 3.5]}, "unbound_at_this_structure_or_too_weakly_bound_for_a_rate_in": ["RPBE"]}, "in_rev-vdW-DF2": {"bonded": "H to 1 Ru (×2); C to 1 Ru; C to 2 Ru", "bonds_to_the_slab_Å": {"H6–Ru(s)": [1.99], "C8–Ru(s)": [2.19], "C9–Ru(s)": [2.21, 2.4], "H10–Ru(s)": [2.0]}, "own_bonds_Å": {"C1–C5": 1.54, "C5–C8": 1.51, "C8–C9": 1.46, "C9–H10": 1.15, "C9–C11": 1.53, "C11–C14": 1.53, "C8–C17": 1.53, "C14–C17": 1.53}, "bader_charge_e": -0.23, "bader_charges_e": {"C1": 0.03, "C5": 0.05, "C8": -0.1, "C9": -0.23, "C11": -0.01, "C14": 0.03, "C17": 0.04}, "work_function_eV": {"clean": 5.3, "with_it": 4.05}, "d_band_centre_of_the_bonded_atoms_when_clean_eV": -1.46, "largest_move_of_a_slab_atom_Å": 0.14, "wavenumbers_cm-1": "48 73 90 123 152 184 191 215 255 275 336 396 544 551 597 733 768 803 827 875 905 932 964 998 1008 1015 1063 1080 1130 1138 1163 1185 1227 1241 1259 1278 1296 1321 1334 1353 1399 1417 1439 1444 1464 2460 2503 2536 2707 2907 2915 2934 2944 2948 2991 3010 3017", "poses_and_their_eV_above_it_on_the_structures_mesh": [["H to 1 Ru (×2); C to 1 Ru; C to 2 Ru", 0.0], ["C to 1 Ru; C to 2 Ru; H to 1 Ru (×2)", 0.01], ["H to 1 Ru (×3); C to 1 Ru; C to 2 Ru", 0.04], ["C to 1 Ru (×2)", 0.15], ["C to 1 Ru (×2); C to 3 Ru; H to 1 Ru (×2)", 0.18]], "structure_Å": "C1 0.00 0.00 4.04; H2 0.62 -0.35 4.88; H3 -1.04 -0.28 4.26; H4 0.05 1.10 4.01; C5 0.45 -0.61 2.71; H6 -0.34 -0.25 1.98; H7 0.35 -1.71 2.73; C8 1.85 -0.21 2.28; C9 2.12 1.17 1.88; H10 1.23 1.88 1.99; C11 3.40 1.65 2.56; H12 3.12 2.30 3.41; H13 4.11 2.31 1.98; C14 4.11 0.36 3.01; H15 4.83 0.03 2.22; H16 4.71 0.50 3.92; C17 3.00 -0.69 3.17; H18 2.65 -0.71 4.22; H19 3.33 -1.71 2.93; Ru(s) -0.41 -0.20 -0.01; Ru(s) 2.29 -0.19 0.14; Ru(s) 0.98 2.18 0.03"}, "run_times": ["a search for a fragment's poses with the learned potential PET-MAD (83 atoms): 226 s on 16 vCPUs (AMD EPYC).", "relaxations with a learned potential, and not DFT (83 atoms): 18 s on one shared H100.", "rev-vdW-DF2 relaxation of a slab, 6 runs (64 to 83 atoms): 29 to 265 s each on 16 vCPUs (AMD EPYC).", "rev-vdW-DF2 single point on a slab, with a search for lower electronic states, 3 runs (64 to 83 atoms): 18 to 319 s each on 16 vCPUs (AMD EPYC).", "r²SCAN+rVV10 single point on a slab, with a search for lower electronic states, 2 runs (64 to 83 atoms): 115 to 116 s each on 16 vCPUs (AMD EPYC).", "optB88-vdW single point on a slab, with a search for lower electronic states, 2 runs (64 to 83 atoms): 35 to 52 s each on 16 vCPUs (AMD EPYC).", "RPBE single point on a slab, with a search for lower electronic states, 2 runs (64 to 83 atoms): 31 to 57 s each on 16 vCPUs (AMD EPYC).", "rev-vdW-DF2 force constants of an adsorbate by finite differences in the DFT code, 4 runs (83 atoms): 306 to 424 s each on 16 vCPUs (AMD EPYC)."]}